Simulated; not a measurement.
{"formula": "Ca2MgAsN", "space_group": "P4/mmm", "property": "Bader charges", "method": {"name": "r²SCAN, with Bader's analysis of the density", "program": "our DFT code", "known_error": "In our tests on over 100 crystals, our DFT code's and VASP's mean charges of an element differed by 0.01 e in the median, and by about 0.3 e at most, in perchlorates, where our DFT code's match a calculation with all the electrons."}, "notes": ["A Bader charge is not an oxidation state: in a salt it's usually smaller, and in an alloy it also counts how the atoms share the space.", "Our own script averages the atoms' charges, and gives any maximum of the density on a bond between two like atoms of a non-metal or metalloid to those atoms.", "Electrons between the atoms, as in an electride, count as an atom's unless the density has a maximum there."], "caution": "The crystal's structure or ground state is in some doubt; see the notes after the results.", "values": {"mean_charges_e": {"Ca": 1.4, "Mg": 1.6, "As": -2.15, "N": -2.25}, "mean_basin_volumes_Å3": {"Ca": 13.2, "Mg": 7.0, "As": 42.2, "N": 20.1}}, "structure": {"cell": {"a": 4.79, "c": 4.173}, "sites": [["Ca", "2e", 0, 0.5, 0.5], ["Mg", "1a", 0, 0, 0], ["As", "1c", 0.5, 0.5, 0], ["N", "1b", 0, 0, 0.5]], "relaxed_in": "r²SCAN", "starting_structure": "a calculated one from the Alexandria database"}, "ground_state": {"method": "r²SCAN", "program": "our DFT code", "energy_above_hull_meV_per_atom": 40, "magnetic_order": "none"}, "notes_on_the_results": {"notes": ["The remaining notes are on the crystal's structure and ground state.", "The ground state's bands, in r²SCAN, touch or overlap only slightly, and that functional can close a real gap."]}, "run_times": {"this_property": ["Our DFT code, r²SCAN single point with Bader charges (5 atoms, 384 k-points): 4 s on 4 vCPUs (AMD EPYC)."]}}